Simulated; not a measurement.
{"formula": "C4H4BrN2O3Rb", "space_group": "P2_1/c", "property": "Bader charges", "method": {"name": "r²SCAN+rVV10, with Bader's analysis of the density", "program": "our DFT code", "known_error": "In our tests on over 100 crystals, our DFT code's and VASP's mean charges of an element differed by 0.01 e in the median, and by about 0.3 e at most, in perchlorates, where our DFT code's match a calculation with all the electrons."}, "notes": ["Sites are numbered by element in the order of the structure's list, and are given only where an element's atoms differ by 0.05 e or more.", "A Bader charge is not an oxidation state: in a salt it's usually smaller, and in an alloy it also counts how the atoms share the space.", "Our own script averages the atoms' charges, and gives any maximum of the density on a bond between two like atoms of a non-metal or metalloid to those atoms.", "The remaining notes are on the crystal's structure and ground state.", "The gap in r²SCAN+rVV10 is typically 20 to 30% too narrow, by our tests."], "values": {"mean_charges_e": {"Rb": 0.89, "C": 1.25, "O": -1.24, "N": -1.34, "H": 0.32, "Br": -0.77}, "charges_of_unlike_sites_e": {"C1": 1.53, "C2": 2.01, "C3": -0.06, "C4": 1.53, "H1": 0.5, "H2": 0.13, "H3": 0.13, "H4": 0.53}, "mean_basin_volumes_Å3": {"Rb": 27.1, "C": 5.8, "O": 18.4, "N": 13.7, "H": 4.0, "Br": 41.1}}, "structure": {"cell": {"a": 8.805, "b": 8.785, "c": 13.134, "beta": 130.74}, "sites": [["Rb", "4e", 0.1536, 0.1094, 0.3722], ["C", "4e", 0.2254, 0.6398, 0.6629], ["C", "4e", 0.3313, 0.5108, 0.5541], ["C", "4e", 0.34, 0.7231, 0.1792], ["C", "4e", 0.3979, 0.7174, 0.0946], ["O", "4e", 0.1326, 0.634, 0.7023], ["O", "4e", 0.3535, 0.1094, 0.0171], ["O", "4e", 0.4578, 0.6022, 0.0789], ["N", "4e", 0.2416, 0.5138, 0.6084], ["N", "4e", 0.3923, 0.6466, 0.5407], ["H", "4e", 0.1892, 0.0897, 0.1125], ["H", "4e", 0.2645, 0.6179, 0.1681], ["H", "4e", 0.4826, 0.7282, 0.2837], ["H", "4e", 0.4675, 0.6395, 0.5054], ["Br", "4e", 0.1207, 0.1736, 0.6366]], "relaxed_in": "r²SCAN+rVV10", "starting_structure": "a measured one from the Crystallography Open Database"}, "ground_state": {"method": "r²SCAN+rVV10", "program": "our DFT code", "energy_above_hull_meV_per_atom": 83, "magnetic_order": "none"}, "run_times": {"this_property": ["Our DFT code, r²SCAN+rVV10 single point with Bader charges (60 atoms, 54 k-points): 32 s on 16 vCPUs (AMD EPYC)."]}}